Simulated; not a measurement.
{"material": "amorphous ZrO₂", "defect": "Li in place of Zr", "method": "These results are calculated by density functional theory, in the hybrid HSE06 unless a key names another functional. The film is modelled by 6 periodic cells, with no surface, which were chosen from 12 for a low energy and a wide gap. First the learned potential PET-MAD-S 1.6 quenched them from the melt at about 70 K/ps, with springs to keep hot anions from pairing. r²SCAN then aged each by keeping whichever of over 100 local disturbances lowered it, and r²SCAN+rVV10 relaxed it to zero stress. Plain r²SCAN then relaxed its atoms once more. Each site is a random Zr atom of a cell. The film only relaxes about the defect, and isn't melted or annealed with it, so an impurity that was there during growth may be bonded otherwise. Our plane-wave PAW DFT code relaxed each charge at fixed volume and spin, first in r²SCAN (500 eV) from distorted starts and from the neighbouring charges' structures, and then in HSE06 (450 eV) from the best of those, at Γ. Spin–orbit coupling and zero-point motion are left out. Charged cells have Kumagai and Oba's correction, and vertical levels that of Gake et al., both in our own code, with the film's dielectric constants from perturbation theory in r²SCAN, at Γ in one to three of its cells.", "known_error": "In our tests, mostly on vacancies, H and main-group guests in oxides and nitrides, a site's thermodynamic level in HSE06 moved by 0.05 eV in VASP at the same structures (root mean square), by 0.2 in a cell four times as large, and by 0.2 with 60% more starts, which moved a mean of six sites by 0.1. Most hardly moved, and a few by 1 eV or more. Those starts moved HSE06's vertical levels by 0.4 eV, and formation energies in both HSE06 and r²SCAN by 0.2, apart from two sites in Si₃N₄. Where we compared them, HSE06's gaps of such cells lay from about 1.5 eV under measured ones (SiO₂ and AlN) to about 1 over (Nb₂O₅), so whether a level near an edge is in a real film's gap isn't settled.", "check_against_measurements": "In HSE06, eleven vertical levels in amorphous oxides were 0.9 eV from measured absorption, photoemission and detrapping energies (root mean square), which misses our bar of 0.6, though an absorption also has the attraction that these leave out. The error in a change was 1.2 eV, against 2.1 for predicting none. HSE06's thermodynamic levels in two silicate glasses failed against redox potentials in melts: under 80% of pairs were in order, and changes were worse than predicting none. A melt compensates each charge and these cells don't, and the errors follow the defect's charge, by about 1 eV for each unit.", "definitions": "A level is the Fermi level at which two relaxed charges are equal in energy, whatever barrier lies between them. A vertical level keeps the atoms of its first charge, and has no attraction between electron and hole. Each method's edges are its own highest filled and lowest empty levels of the same cell with nothing added. They can be tail states, and they and the film's own traps can lie on the miscoordinated atoms that a fast quench leaves. U is the level at which a charge gains an electron less that at which it loses one. It is given only at sites where every carrier is on or beside the defect, and the spin on the Li changes in both steps with no bond between anions made or broken, so its mean needn't be the difference of the mean levels. A carrier counts as spread if under about half of it lies in a sphere of 15 atoms' volume. So small a cell can't hold a shallow, hydrogen-like state. A state with no unpaired electron is spin-restricted. Each method has its own state of each charge, which is the lowest that it found, except that one with a spread carrier has to be 0.7 eV lower to count, and one with a carrier trapped elsewhere 0.5 eV. Charges that weren't tried can be lower, as the film itself can trap further carriers. A bond is any contact within 0.45 Å of the covalent radii's sum that no third atom bridges at over 80°. Formation energies have the Fermi level at the method's own valence edge, and exchange atoms with bcc Li and ω-Zr. They leave out what the glass itself gained, where undoing the defect shows a gain. If the Li held all the change, its formal valence would be the charge plus 4.", "charges_tried": ["−1", "−2", "−3"], "sites": 6, "levels": [{"charges": "−1/−2", "above_valence_edge_in_hse06_ev": {"mean": 2.19, "standard_deviation": 0.29, "sites": 6}, "below_conduction_edge_in_hse06_ev": {"mean": 3.02, "standard_deviation": 0.23, "sites": 6}, "above_valence_edge_by_site_in_hse06_ev": [2.03, 2.33, 2.46, 1.67, 2.35, 2.28], "above_valence_edge_in_r2scan_ev": {"mean": 1.13, "standard_deviation": 0.24, "sites": 6}, "notes_on_hse06": ["At all 6 sites the spin changes on the atoms beside the Li, and hardly on the Li itself."]}, {"charges": "−2/−3", "above_valence_edge_in_hse06_ev": {"mean": 1.2, "standard_deviation": 0.14, "sites": 6}, "below_conduction_edge_in_hse06_ev": {"mean": 4.01, "standard_deviation": 0.2, "sites": 6}, "above_valence_edge_by_site_in_hse06_ev": [1.19, 1.4, 1.2, 1.29, 0.99, 1.12], "above_valence_edge_in_r2scan_ev": {"mean": 0.54, "standard_deviation": 0.11, "sites": 6}, "notes_on_hse06": ["At all 6 sites the spin changes on the atoms beside the Li, and hardly on the Li itself."]}, {"charges": "−1/−3", "above_valence_edge_in_hse06_ev": {"mean": 1.69, "standard_deviation": 0.14, "sites": 6}, "below_conduction_edge_in_hse06_ev": {"mean": 3.52, "standard_deviation": 0.12, "sites": 6}, "above_valence_edge_by_site_in_hse06_ev": [1.61, 1.87, 1.83, 1.48, 1.67, 1.7], "above_valence_edge_in_r2scan_ev": {"mean": 0.84, "standard_deviation": 0.12, "sites": 6}}], "vertical_levels": [{"from_charge": "−2", "to_charge": "−3", "above_valence_edge_in_hse06_ev": {"mean": 2.87, "standard_deviation": 0.18, "sites": 6}, "below_conduction_edge_in_hse06_ev": {"mean": 2.33, "standard_deviation": 0.16, "sites": 6}, "above_valence_edge_by_site_in_hse06_ev": [2.93, 3.17, 2.8, 2.79, 2.63, 2.92]}], "states_in_hse06": [{"charge": "−1", "sites_by_where_its_carriers_lie": {"on or beside the defect": 6}, "sites_where_it_is_the_lowest_of_the_charges_tried_somewhere_in_the_gap": 6, "sites_by_unpaired_electrons": {"0": 6}, "sites_with_a_new_bond_between_anions": {"O–O": 6}, "bonds_of_the_added_Li": {"O": {"mean_number": 4.2, "mean_length_angstrom": 2.02}}, "formation_energy_in_r2scan_ev": {"mean": 9.93, "standard_deviation": 0.34, "sites": 6}}, {"charge": "−2", "sites_by_where_its_carriers_lie": {"on or beside the defect": 6}, "sites_where_it_is_the_lowest_of_the_charges_tried_somewhere_in_the_gap": 0, "sites_by_unpaired_electrons": {"1": 6}, "sites_by_element_with_most_spin": {"O": 6}, "spin_on_the_added_Li_where_the_state_has_unpaired_electrons": {"mean": 0.0, "standard_deviation": 0.0, "sites": 6}, "bonds_of_the_added_Li": {"O": {"mean_number": 4.3, "mean_length_angstrom": 2.06}}, "formation_energy_in_r2scan_ev": {"mean": 11.06, "standard_deviation": 0.36, "sites": 6}}, {"charge": "−3", "sites_where_it_is_the_lowest_of_the_charges_tried_somewhere_in_the_gap": 6, "sites_by_unpaired_electrons": {"0": 6}, "bonds_of_the_added_Li": {"O": {"mean_number": 4.3, "mean_length_angstrom": 2.07}}, "formation_energy_in_r2scan_ev": {"mean": 11.6, "standard_deviation": 0.42, "sites": 6}}], "film": {"cells": 6, "atoms_in_a_cell": {"O": 72, "Zr": 36}, "atoms_of_all_its_cells_by_number_of_bonds_in_r2scan": {"O": {"2": 12, "3": 262, "4": 156, "5": 2}, "Zr": {"5": 6, "6": 79, "7": 109, "8": 21, "9": 1}}, "density_in_r2scan_rvv10_g_per_cm3": 5.51, "static_dielectric_constant_in_r2scan": 21.55, "electronic_dielectric_constant_in_r2scan": 4.72, "gap_in_hse06_ev": 5.21, "gap_in_r2scan_ev": 4.05, "cells_found_to_trap_one_hole_stably_with_nothing_added_in_hse06": "6 of 6", "level_of_that_hole_above_valence_edge_in_hse06_ev": {"mean": 0.97, "standard_deviation": 0.06, "sites": 6}, "cells_found_to_trap_one_electron_stably_with_nothing_added_in_hse06": "6 of 6", "level_of_that_electron_above_valence_edge_in_hse06_ev": {"mean": 4.61, "standard_deviation": 0.12, "sites": 6}}, "run_times": ["a batch of r²SCAN relaxations in our DFT code, 90 runs (108 atoms): 10 to 1,065 s each on 16 vCPUs (AMD EPYC, Intel Xeon).", "a batch of HSE06 relaxations in our DFT code, 44 runs (108 atoms): 42 to 1,164 s each on 16 vCPUs (AMD EPYC, Intel Xeon).", "a batch of HSE06 single points in our DFT code, 6 runs (108 atoms): 33 to 41 s each on 16 vCPUs (AMD EPYC)."]}